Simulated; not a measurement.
{"formula": "MgB12H12", "space_group": "Cc", "property": "spin–orbit splittings at the band edges", "method": {"name": "r²SCAN with spin–orbit coupling", "program": "dft", "known_error": "In our tests on 11 semiconductors with no atom heavier than tellurium, r²SCAN's split-off energies were typically 5% under the measured ones (in Carrier and Wei, arXiv:cond-mat/0403409), while its gaps are usually too narrow, and its spin splittings have had only one test against measurement (Sakano et al., arXiv:1205.3005)."}, "notes": ["The bands, and so the gap, were made self-consistent with spin–orbit coupling, with no atom moved.", "Coordinates of k are in the reciprocal axes of the conventional cell.", "The remaining notes are on the crystal's structure and ground state.", "The gap in r²SCAN+rVV10 is typically 20 to 30% too narrow, by our tests."], "values": {"r²SCAN_gap_without_the_coupling_eV": 5.33, "r²SCAN_gap_with_the_coupling_eV": 5.33, "valence_top_at": "near k = (0.17, 0, −0.17)", "conduction_bottom_at": "near k = (0, 1, 0.25)", "valence_spin_splitting_meV": 0, "conduction_spin_splitting_meV": 0}, "structure": {"cell": {"a": 6.517, "b": 11.862, "c": 10.852, "beta": 92.34}, "sites": [["Mg", "4a", 0.0111, 0.177, -0.0104], ["B", "4a", 0.0334, 0.1592, 0.6589], ["B", "4a", 0.0782, 0.2819, 0.5697], ["B", "4a", 0.0859, 0.039, 0.5673], ["B", "4a", 0.1595, 0.2355, 0.4236], ["B", "4a", 0.1668, 0.0872, 0.4208], ["B", "4a", 0.2401, 0.1623, 0.5585], ["B", "4a", 0.2511, 0.3431, 0.949], ["B", "4a", 0.3282, 0.4172, 0.0864], ["B", "4a", 0.3261, 0.269, 0.0849], ["B", "4a", 0.4037, 0.2201, 0.9398], ["B", "4a", 0.4129, 0.4619, 0.9395], ["B", "4a", 0.4572, 0.3404, 0.8482], ["H", "4a", 0.063, 0.1591, 0.7679], ["H", "4a", 0.0777, 0.343, 0.9071], ["H", "4a", 0.1528, 0.0463, 0.1138], ["H", "4a", 0.1365, 0.3676, 0.6154], ["H", "4a", 0.2035, 0.2188, 0.1443], ["H", "4a", 0.2101, 0.4683, 0.1451], ["H", "4a", 0.2757, 0.2877, 0.3616], ["H", "4a", 0.2879, 0.0383, 0.3618], ["H", "4a", 0.3349, 0.1349, 0.8958], ["H", "4a", 0.35, 0.453, 0.3908], ["H", "4a", 0.4131, 0.1651, 0.6], ["H", "4a", 0.4266, 0.3404, 0.7398]], "relaxed_in": "r²SCAN+rVV10", "starting_structure": "a guess, made by putting other elements into another crystal's structure, and relaxing or resizing it with learned potentials"}, "ground_state": {"method": "r²SCAN+rVV10", "program": "dft", "energy_above_hull_meV_per_atom": 0, "magnetic_order": "none"}, "notes_on_the_results": {"notes": ["Without the coupling, neither edge is a threefold level that lies clear of the other bands, so no split-off energy is given.", "Spins at the valence edge: the band's two branches lie within 1 meV of each other. The edge lies 0.184 Å⁻¹ from Γ, where time reversal makes them meet, and 24 meV higher than the band there. That is more than the splitting, so the edge has been moved by something else, and no linear coefficient describes it.", "Spins at the conduction edge: the band's two branches lie within 1 meV of each other. The edge lies 0.145 Å⁻¹ from the zone-boundary point k = (0, 1, 0), where time reversal makes them meet, and 5.3 meV lower than the band there. That is more than the splitting, so the edge has been moved by something else, and no linear coefficient describes it."]}, "run_times": {"this_property": ["r²SCAN single point, 2 runs (50 atoms): 13 s (24 k-points) and 16 s (96 k-points) on 16 vCPUs.", "r²SCAN single point with band energies, 3 runs (50 atoms, 24 k-points): from 15 s (bands at 67 k-points) to 17 s (bands at 30 k-points) on 16 vCPUs (AMD EPYC), summing to 49 s.", "r²SCAN+SOC single point with band energies (50 atoms, 24 k-points, with a search for the band edges over many further k-points): 79 s on 16 vCPUs (Intel Xeon).", "Together these used 42 vCPU-minutes."]}}